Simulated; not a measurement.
{"formula": "CoPd", "space_group": "P4/mmm", "property": "Bader charges", "method": {"name": "r²SCAN, with Bader's analysis of the density", "program": "our DFT code", "known_error": "In our tests on over 100 crystals, our DFT code's and VASP's mean charges of an element differed by 0.01 e in the median, and by about 0.3 e at most, in perchlorates, where our DFT code's match a calculation with all the electrons."}, "notes": ["A Bader charge is not an oxidation state: in a salt it's usually smaller, and in an alloy it also counts how the atoms share the space.", "Our own script averages the atoms' charges, and gives any maximum of the density on a bond between two like atoms of a non-metal or metalloid to those atoms.", "Electrons between the atoms, as in an electride, count as an atom's unless the density has a maximum there.", "The remaining notes are on the crystal's structure and ground state.", "r²SCAN puts the magnetic metals Cr, Fe and Co too low in energy beside many of their compounds, so one that has been made can seem unstable, most of all where that element is among its competing phases.", "r²SCAN can give a metal moments that are too large, or that the real one lacks, and can choose the wrong order."], "structure": {"cell": {"a": 2.64, "c": 3.765}, "sites": [["Co", "1a", 0, 0, 0], ["Pd", "1d", 0.5, 0.5, 0.5]], "relaxed_in": "r²SCAN", "starting_structure": "a calculated one from the Alexandria database"}, "values": {"mean_charges_e": {"Co": 0.39, "Pd": -0.39}, "mean_basin_volumes_Å3": {"Co": 11.0, "Pd": 15.3}}, "ground_state": {"method": "r²SCAN", "program": "our DFT code", "energy_above_hull_meV_per_atom": 78, "magnetic_order": "ferromagnetic"}, "run_times": {"this_property": ["Our DFT code, r²SCAN single point with Bader charges (2 atoms, 7,776 k-points, spin-polarised): 28 s on 4 vCPUs (AMD EPYC)."]}}